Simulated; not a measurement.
{"subject": "Diffusion of W along the coincidence interface of Ru(0001) with O-terminated α-quartz SiO2(0001)", "series": ["Solutes and the host's own atoms diffusing along the coincidence interface of Ru(0001) with O-terminated α-quartz SiO2(0001), in which the moving element changes", "Diffusion of W along interfaces of Ru (hcp), in which the liner or cap changes"], "method": "Plane-wave PAW r²SCAN, at a cutoff of 540 eV, with no spin–orbit coupling, zero-point energy, tunnelling or entropy. The periodic cell has 159 sites and one defect, 9.8 Å from its images. Its size is fixed, as are the atoms at its second interface, 14.3 Å away through the Ru and 11.1 Å on the other side. The perfect crystal's cell has 96 sites, and meshes that are about as dense. A learned potential proposed the defect's forms and the hops between them, some of several atoms at once, from 4.5 Å into the Ru, where heights are negative, to 1.0 Å beyond the interface. The guest wasn't tried on the sites of the SiO2 or inside that, where it may lie lower. An optimiser of ours then relaxed on r²SCAN's forces the forms that might be lowest, and the forms and saddles of the lowest routes, aiming at 0.03 eV/Å, on 6 k-points and with a Gaussian smearing of 0.25 eV. Those runs had no spin. It passed by those of the host's hops that the potential, corrected by the case's DFT results, put about 0.3 eV or more under their route's top. For some lesser hop it found only a path that stays under the route's top, and no saddle. Hops in which atoms pass from site to site in a ring round the cell were left out. Each relaxed hop was traced from end to end, in steps that move no atom by more than about 1 Å, so a short one may have no points but its ends and its top. No frequencies were calculated. Each energy is a single point on 31 k-points, with a search for lower electronic states, extrapolated from a smearing of 0.15 eV. There the program solves a few k-points and interpolates to the rest, and the search's trials take a coarser mesh. The other methods are such single points on r²SCAN's deciding structures, on 31 k-points, scaled to their own volume of Ru: PBEsol (510 eV, lengths × 0.9954) and RPBE (510 eV, lengths × 1.0116). Lengths, charges and moments are r²SCAN's. A route is a chain of hops that carries W on without end, at least partly along the named direction, and its migration barrier is its highest point over that defect's lowest form. A guest and its vacancy or extra atom travel together, within about half the cell's width, so routes on which they part are left out. Each activation energy counts from the lowest state in its own cell, so where the interface binds the mover it can have a higher one than the crystal and still carry more. An activation energy adds the cost of forming that defect from the lowest state of W in the same cell, with the host's atoms taken from or given to the perfect crystal.", "known_errors": "In random cases without a gap, a second search, twice as hard and on another potential, changed the easiest direction's value by 0.03 eV on average (2% of the mean value), and by over 0.1 eV in 4 of 32, and the other direction's by 0.02 eV on average (1% of the mean value), and by over 0.1 eV in 3 of 32. In tests, mostly of metals' grain boundaries, a new search in a cell of about twice the area changed the easiest direction's value by 0.15 eV on average (8% of the mean value), and by over 0.1 eV in 7 of 12, and the other direction's by 0.13 eV on average (6% of the mean value), and by over 0.1 eV in 3 of 11. One ordered boundary or interface at 0 K isn't a real one, which is more disordered and has many routes.", "lab_check": "This sort missed its lab check, of activation energies along wires' interfaces. Differences between liners or caps were off by 0.39 eV, or 128% of their measured size. Real liners and caps are often amorphous, and ours are crystals.", "clean_interface": {"method": "r²SCAN", "surface_cells_of_wire_and_partner": [13, 4], "angle_between_their_shortest_lattice_vectors_deg": 13.9, "wire_strain_percent": 0, "partner_principal_strains_percent": [-0.9, -0.9], "wire_thickness_A": 14.3, "partner_thickness_A": 11.2, "wire_atoms_in_a_full_layer": 13, "wire_atoms_added_at_the_interface": 0, "wires_outer_layers": [{"atoms": 13, "spacing_from_the_partners_first_layer_A": 1.63}], "pairs_across_the_interface": {"Ru-O": {"shortest_A": 1.97, "within_2.54_A": {"pairs_per_nm2": 19.4, "mean_A": 2.16}}, "Ru-Si": {"shortest_A": 2.73, "within_3.08_A": {"pairs_per_nm2": 4.9, "mean_A": 2.97}}}, "work_of_parting_one_layer_within_the_wire_J_m2": 5.56, "found_by": "learned potentials' searches over translations and the number of the wire's atoms, with the lowest forms relaxed in r²SCAN. The orientation and termination were chosen, and the interface was kept sharp."}, "doubts": ["Some of these results are doubtful; see the notes after them."], "in_the_perfect_crystal": [{"defect": "W on a site", "searched": {"PET-MAD": {"starts": 5, "forms": 1}, "r²SCAN": {"forms": 1}}, "forms": [{"form": "A", "W": {"neighbours_A": {"Ru": [2.65, 2.65, 2.65, 2.65, 2.65, 2.65, 2.72, 2.72, 2.72, 2.72, 2.72, 2.72]}, "next_atom_beyond_those_A": 3.78, "Voronoi_volume_A3": 13.7, "from_the_nearest_Ru_site_A": 0.0, "Bader_charge_e": 0.91}, "over_the_lowest_form_eV": {"r²SCAN": 0.0}}], "lowest_form_over_the_lowest_state_of_W_here_eV": {"r²SCAN": 0.0, "PBEsol": 0.0, "RPBE": 0.0}}, {"defect": "W in place of Ru, with one Ru vacancy", "searched": {"PET-MAD": {"starts": 40, "forms": 15, "paths": 51}, "r²SCAN": {"forms": 11, "paths": 4, "further_tops_looked_at": 9}}, "forms": [{"form": "A", "W": {"neighbours_A": {"Ru": [2.65, 2.65, 2.65, 2.65, 2.65, 2.65, 2.72, 2.72, 2.72, 2.72, 2.73, 2.74]}, "next_atom_beyond_those_A": 3.77, "Voronoi_volume_A3": 13.7, "from_the_nearest_Ru_site_A": 0.0, "Bader_charge_e": 0.93}, "emptiest_Ru_site_before_it_was_emptied": {"neighbours_A": {"Ru": [2.64, 2.64, 2.64, 2.64, 2.64, 2.64, 2.7, 2.7, 2.7, 2.7, 2.7, 2.7]}, "next_atom_beyond_those_A": 3.78, "Voronoi_volume_A3": 13.5}, "nearest_atom_to_that_site_now_A": 2.61, "W_to_that_A": 5.41, "over_the_lowest_form_eV": {"r²SCAN": 0.0}}, {"form": "B", "W": {"neighbours_A": {"Ru": [2.63, 2.63, 2.64, 2.64, 2.68, 2.68, 2.68, 2.72, 2.72, 2.77, 2.77]}, "next_atom_beyond_those_A": 3.72, "Voronoi_volume_A3": 14.9, "from_the_nearest_Ru_site_A": 0.08, "Bader_charge_e": 0.89}, "emptiest_Ru_site_before_it_was_emptied": {"neighbours_A": {"Ru": [2.64, 2.64, 2.64, 2.64, 2.64, 2.64, 2.7, 2.7, 2.7, 2.7, 2.7, 2.7]}, "next_atom_beyond_those_A": 3.78, "Voronoi_volume_A3": 13.5}, "nearest_atom_to_that_site_now_A": 2.57, "W_to_that_A": 2.57, "over_the_lowest_form_eV": {"r²SCAN": 0.04}}, {"form": "C", "W": {"neighbours_A": {"Ru": [2.65, 2.65, 2.65, 2.65, 2.65, 2.66, 2.71, 2.72, 2.72, 2.72, 2.72, 2.76]}, "next_atom_beyond_those_A": 3.77, "Voronoi_volume_A3": 13.7, "from_the_nearest_Ru_site_A": 0.0, "Bader_charge_e": 0.91}, "emptiest_Ru_site_before_it_was_emptied": {"neighbours_A": {"Ru": [2.64, 2.64, 2.64, 2.64, 2.64, 2.64, 2.7, 2.7, 2.7, 2.7, 2.7, 2.7]}, "next_atom_beyond_those_A": 3.78, "Voronoi_volume_A3": 13.5}, "nearest_atom_to_that_site_now_A": 2.6, "W_to_that_A": 4.65, "over_the_lowest_form_eV": {"r²SCAN": 0.07}}, {"form": "D", "W": {"neighbours_A": {"Ru": [2.65, 2.65, 2.65, 2.65, 2.66, 2.66, 2.72, 2.72, 2.72, 2.72, 2.73, 2.73]}, "next_atom_beyond_those_A": 3.78, "Voronoi_volume_A3": 13.7, "from_the_nearest_Ru_site_A": 0.0, "Bader_charge_e": 0.91}, "emptiest_Ru_site_before_it_was_emptied": {"neighbours_A": {"Ru": [2.64, 2.64, 2.64, 2.64, 2.64, 2.64, 2.7, 2.7, 2.7, 2.7, 2.7, 2.7]}, "next_atom_beyond_those_A": 3.78, "Voronoi_volume_A3": 13.5}, "nearest_atom_to_that_site_now_A": 2.61, "W_to_that_A": 6.02, "over_the_lowest_form_eV": {"r²SCAN": 0.08}}], "lowest_form_over_the_lowest_state_of_W_here_eV": {"r²SCAN": 2.81, "PBEsol": 3.04, "RPBE": 2.65}, "main_hops": [{"hop": 1, "between_forms": ["B", "B"], "atoms_that_move_A": [["W", 2.49]], "W_at_the_top": {"neighbours_A": {"Ru": [2.45, 2.45, 2.45, 2.46]}, "next_atom_beyond_those_A": 2.98, "Voronoi_volume_A3": 17.3, "Bader_charge_e": 0.87}, "top_over_its_two_ends_eV": {"r²SCAN": [1.81, 1.81]}, "top_over_the_lowest_form_eV": {"r²SCAN": 1.85}}, {"hop": 2, "between_forms": ["C", "B"], "atoms_that_move_A": [["Ru", 2.67]], "Ru_at_the_top": {"neighbours_A": {"Ru": [2.4, 2.44, 2.45, 2.54, 2.79, 2.8, 2.83, 2.84]}, "next_atom_beyond_those_A": 3.45, "Voronoi_volume_A3": 16.7, "Bader_charge_e": 0.08}, "top_over_its_two_ends_eV": {"r²SCAN": [2.29, 2.33]}, "top_over_the_lowest_form_eV": {"r²SCAN": 2.37}}, {"hop": 3, "between_forms": ["D", "A"], "atoms_that_move_A": [["Ru", 2.57]], "Ru_at_the_top": {"neighbours_A": {"Ru": [2.45, 2.45, 2.45, 2.45]}, "next_atom_beyond_those_A": 2.94, "Voronoi_volume_A3": 17.2, "Bader_charge_e": 0.08}, "top_over_its_two_ends_eV": {"r²SCAN": [2.3, 2.38]}, "top_over_the_lowest_form_eV": {"r²SCAN": 2.38}}, {"hop": 4, "between_forms": ["D", "C"], "atoms_that_move_A": [["Ru", 2.69]], "Ru_at_the_top": {"neighbours_A": {"Ru": [2.39, 2.44, 2.44, 2.55, 2.8, 2.81, 2.81, 2.82]}, "next_atom_beyond_those_A": 3.47, "Voronoi_volume_A3": 16.7, "Bader_charge_e": 0.09}, "top_over_its_two_ends_eV": {"r²SCAN": [2.38, 2.38]}, "top_over_the_lowest_form_eV": {"r²SCAN": 2.46}}], "lowest_route_in_any_direction": {"hops_in_a_repeat": 14, "repeat_A": 4.26, "highest_hop": 4, "migration_barrier_eV": {"r²SCAN": 2.46, "PBEsol": 2.52, "RPBE": 2.26}}}, {"defect": "W as an interstitial, or on a site beside an interstitial Ru atom", "not_calculated": "The learned potential put this defect's forms, and any routes that it found, over 1 eV above another's."}], "at_the_interface": [{"defect": "W on a site", "searched": {"PET-MAD": {"starts": 42, "forms": 27}, "r²SCAN": {"forms": 5}}, "forms": [{"form": "A", "W": {"height_A": -0.45, "neighbours_A": {"O": [1.99, 2.0]}, "next_atom_beyond_those_A": 2.66, "Voronoi_volume_A3": 12.9, "from_the_nearest_Ru_site_A": 0.26, "Bader_charge_e": 1.42}, "host_atoms_well_off_their_sites": 2, "over_the_lowest_form_eV": {"r²SCAN": 0.0}}, {"form": "B", "W": {"height_A": -0.46, "neighbours_A": {"O": [2.04, 2.06]}, "next_atom_beyond_those_A": 2.56, "Voronoi_volume_A3": 13.5, "from_the_nearest_Ru_site_A": 0.35, "Bader_charge_e": 1.34}, "over_the_lowest_form_eV": {"r²SCAN": 0.12}}], "lowest_form_over_the_lowest_state_of_W_here_eV": {"r²SCAN": 0.0, "PBEsol": 0.0, "RPBE": 0.0}}, {"defect": "W in place of Ru, with one Ru vacancy", "searched": {"PET-MAD": {"starts": 292, "forms": 329, "paths": 367}, "r²SCAN": {"forms": 45, "paths": 18, "further_tops_looked_at": 23}}, "forms": [{"form": "A", "W": {"height_A": -0.58, "neighbours_A": {"O": [1.97, 2.07]}, "next_atom_beyond_those_A": 2.62, "Voronoi_volume_A3": 13.4, "from_the_nearest_Ru_site_A": 0.27, "Bader_charge_e": 1.41}, "emptiest_Ru_site_before_it_was_emptied": {"height_A": -0.76, "neighbours_A": {"O": [2.07, 2.13]}, "next_atom_beyond_those_A": 2.55, "Voronoi_volume_A3": 12.5}, "nearest_atom_to_that_site_now_A": 1.79, "W_to_that_A": 2.44, "over_the_lowest_form_eV": {"r²SCAN": 0.0}}, {"form": "B", "W": {"height_A": -0.57, "neighbours_A": {"O": [1.93, 2.11]}, "next_atom_beyond_those_A": 2.65, "Voronoi_volume_A3": 13.6, "from_the_nearest_Ru_site_A": 0.14, "Bader_charge_e": 1.41}, "emptiest_Ru_site_before_it_was_emptied": {"height_A": -0.87, "neighbours_A": {"O": [2.19, 2.76], "Ru": [2.52, 2.55, 2.56, 2.58, 2.65, 2.67, 2.7, 2.71, 2.75]}, "next_atom_beyond_those_A": 3.11, "Voronoi_volume_A3": 13.3}, "nearest_atom_to_that_site_now_A": 2.41, "W_to_that_A": 2.56, "over_the_lowest_form_eV": {"r²SCAN": 0.39}}, {"form": "C", "W": {"height_A": -0.5, "neighbours_A": {"O": [2.03, 2.06]}, "next_atom_beyond_those_A": 2.54, "Voronoi_volume_A3": 14.0, "from_the_nearest_Ru_site_A": 0.42, "Bader_charge_e": 1.34}, "emptiest_Ru_site_before_it_was_emptied": {"height_A": -0.82, "neighbours_A": {"O": [2.35], "Ru": [2.54, 2.57, 2.59, 2.59, 2.65, 2.65, 2.76, 2.78, 2.83]}, "next_atom_beyond_those_A": 3.09, "Voronoi_volume_A3": 14.6}, "nearest_atom_to_that_site_now_A": 2.49, "W_to_that_A": 2.52, "over_the_lowest_form_eV": {"r²SCAN": 0.77}}, {"form": "D", "W": {"height_A": -0.59, "neighbours_A": {"O": [2.0, 2.06]}, "next_atom_beyond_those_A": 2.55, "Voronoi_volume_A3": 13.2, "from_the_nearest_Ru_site_A": 0.4, "Bader_charge_e": 1.41}, "emptiest_Ru_site_before_it_was_emptied": {"height_A": -0.89, "neighbours_A": {"O": [2.02]}, "next_atom_beyond_those_A": 2.53, "Voronoi_volume_A3": 12.7}, "nearest_atom_to_that_site_now_A": 1.84, "W_to_that_A": 2.44, "over_the_lowest_form_eV": {"r²SCAN": 1.02}}, {"form": "E", "W": {"height_A": -0.51, "neighbours_A": {"O": [2.04, 2.24, 2.25]}, "next_atom_beyond_those_A": 2.56, "Voronoi_volume_A3": 12.9, "from_the_nearest_Ru_site_A": 0.39, "Bader_charge_e": 1.45}, "emptiest_Ru_site_before_it_was_emptied": {"height_A": -0.7, "neighbours_A": {"O": [2.11, 2.15]}, "next_atom_beyond_those_A": 2.56, "Voronoi_volume_A3": 12.9}, "nearest_atom_to_that_site_now_A": 2.09, "W_to_that_A": 2.49, "host_atoms_well_off_their_sites": 1, "over_the_lowest_form_eV": {"r²SCAN": 1.4}}], "main_hops": [{"hop": 1, "between_forms": ["E", "B"], "atoms_that_move_A": [["W", 2.48]], "W_at_the_top": {"height_A": -0.6, "neighbours_A": {"O": [1.95, 2.17]}, "next_atom_beyond_those_A": 2.44, "Voronoi_volume_A3": 15.0, "Bader_charge_e": 1.43}, "top_over_its_two_ends_eV": {"r²SCAN": [1.33, 2.35]}, "top_over_the_lowest_form_eV": {"r²SCAN": 2.74}}, {"hop": 2, "between_forms": ["one that isn't listed", "one that isn't listed"], "atoms_that_move_A": [["Ru", 2.84], ["O", 0.92], ["O", 0.89]], "Ru_at_the_top": {"height_A": -0.74, "neighbours_A": {"O": [2.15], "W": [2.33], "Ru": [2.38, 2.57]}, "next_atom_beyond_those_A": 2.93, "Voronoi_volume_A3": 16.6, "Bader_charge_e": 0.17, "moment_muB": 0.52}, "top_over_the_lowest_form_eV": {"r²SCAN": 2.81}}, {"hop": 3, "between_forms": ["one that isn't listed", "one that isn't listed"], "atoms_that_move_A": [["Ru", 2.77]], "Ru_at_the_top": {"height_A": -0.84, "neighbours_A": {"O": [2.22, 2.78], "W": [2.38], "Ru": [2.39, 2.5, 2.7, 2.77]}, "next_atom_beyond_those_A": 3.3, "Voronoi_volume_A3": 16.8, "Bader_charge_e": 0.18, "moment_muB": 0.51}, "top_over_the_lowest_form_eV": {"r²SCAN": 2.85}}, {"hop": 4, "between_forms": ["one that isn't listed", "one that isn't listed"], "atoms_that_move_A": [["Ru", 2.71]], "Ru_at_the_top": {"height_A": -0.67, "neighbours_A": {"O": [1.96], "W": [2.28], "Ru": [2.49]}, "next_atom_beyond_those_A": 2.67, "Voronoi_volume_A3": 16.6, "Bader_charge_e": 0.25}, "top_over_the_lowest_form_eV": {"r²SCAN": 2.88}}, {"hop": 5, "between_forms": ["C", "D"], "atoms_that_move_A": [["Ru", 2.73]], "Ru_at_the_top": {"height_A": -0.78, "neighbours_A": {"O": [2.07, 2.14]}, "next_atom_beyond_those_A": 2.38, "Voronoi_volume_A3": 15.6, "Bader_charge_e": 0.3}, "top_over_its_two_ends_eV": {"r²SCAN": [2.12, 1.87]}, "top_over_the_lowest_form_eV": {"r²SCAN": 2.89}}], "lowest_route_along_[2-1-10]": {"highest_hop": 5, "migration_barrier_eV": {"r²SCAN": 2.89, "PBEsol": 3.09, "RPBE": 2.72}}, "lowest_route_along_[01-10]": {"highest_hop": 5, "migration_barrier_eV": {"r²SCAN": 2.89, "PBEsol": 3.09, "RPBE": 2.72}}}, {"defect": "W as an interstitial, or on a site beside an interstitial Ru atom", "searched": {"PET-MAD": {"starts": 315, "forms": 152, "paths": 463}, "r²SCAN": {"forms": 9, "paths": 6, "further_tops_looked_at": 20}}, "forms": [{"form": "A", "W": {"height_A": 1.23, "neighbours_A": {"O": [1.85, 1.87, 1.99, 2.21]}, "next_atom_beyond_those_A": 2.49, "Voronoi_volume_A3": 10.9, "from_the_nearest_Ru_site_A": 2.56, "Bader_charge_e": 2.01}, "host_atoms_well_off_their_sites": 6, "over_the_lowest_form_eV": {"r²SCAN": 0.0}}, {"form": "B", "W": {"height_A": 1.5, "neighbours_A": {"O": [1.95, 1.96, 1.97, 2.33, 2.37], "Ru": [2.26]}, "next_atom_beyond_those_A": 2.88, "Voronoi_volume_A3": 10.9, "from_the_nearest_Ru_site_A": 2.34, "Bader_charge_e": 2.1}, "host_atoms_well_off_their_sites": 4, "over_the_lowest_form_eV": {"r²SCAN": 0.68}}, {"form": "C", "W": {"height_A": 1.24, "neighbours_A": {"O": [1.86, 1.92, 1.94]}, "next_atom_beyond_those_A": 2.25, "Voronoi_volume_A3": 10.6, "from_the_nearest_Ru_site_A": 2.51, "Bader_charge_e": 2.02}, "host_atoms_well_off_their_sites": 6, "over_the_lowest_form_eV": {"r²SCAN": 1.38}}], "main_hops": [{"hop": 1, "between_forms": ["B", "C"], "atoms_that_move_A": [["W", 3.09], ["O", 1.22], ["O", 0.99], ["O", 0.9], ["O", 0.85]], "W_at_the_top": {"height_A": 1.17, "neighbours_A": {"O": [1.88, 1.89]}, "next_atom_beyond_those_A": 2.3, "Voronoi_volume_A3": 12.1, "Bader_charge_e": 1.8}, "top_over_its_two_ends_eV": {"r²SCAN": [1.7, 1.01]}, "top_over_the_lowest_form_eV": {"r²SCAN": 2.38}}], "lowest_route_along_[2-1-10]": {"hops_in_a_repeat": 6, "repeat_A": {"[2-1-10]": 9.47, "[01-10]": 2.34}, "highest_hop": 1, "migration_barrier_eV": {"r²SCAN": 2.38, "PBEsol": 2.22, "RPBE": 2.27}}, "lowest_route_along_[01-10]": {"hops_in_a_repeat": 6, "repeat_A": {"[2-1-10]": 9.47, "[01-10]": 2.34}, "highest_hop": 1, "migration_barrier_eV": {"r²SCAN": 2.38, "PBEsol": 2.22, "RPBE": 2.27}}}], "result": {"in the perfect crystal": {"carried_in_r²SCAN_by": "W in place of Ru, with one Ru vacancy", "activation_energy_eV": {"r²SCAN": 5.27, "PBEsol": 5.56, "RPBE": 4.9}}, "along [2-1-10]": {"carried_in_r²SCAN_by": "W as an interstitial, or on a site beside an interstitial Ru atom", "activation_energy_eV": {"r²SCAN": 3.02, "PBEsol": 3.27, "RPBE": 3.28}}, "along [01-10]": {"carried_in_r²SCAN_by": "W as an interstitial, or on a site beside an interstitial Ru atom", "activation_energy_eV": {"r²SCAN": 3.02, "PBEsol": 3.27, "RPBE": 3.28}}, "segregation_energy_eV_negative_if_bound": {"r²SCAN": -1.25, "PBEsol": -1.26, "RPBE": -1.16}, "easiest_top_over_the_lowest_state_in_the_perfect_crystal_eV": {"r²SCAN": 1.77, "PBEsol": 2.01, "RPBE": 2.11}, "easiest_direction_less_the_perfect_crystal_eV": {"r²SCAN": -2.25, "PBEsol": -2.28, "RPBE": -1.63}, "agreement": "The methods agree on the sign. In r²SCAN, PBEsol and RPBE the activation energy is lower along the interface. They span 0.65 eV, or 29% of the largest.", "with_the_segregation_energy_counted": {"about": "That difference plus the segregation energy is the change in the activation energy of the flux of W, while it's dilute and in equilibrium with the perfect crystal. A strongly bound one soon fills its sites, and then gains less.", "easiest_direction_less_the_perfect_crystal_eV": {"r²SCAN": -3.5, "PBEsol": -3.55, "RPBE": -2.79}, "agreement": "The methods agree on the sign. In r²SCAN, PBEsol and RPBE that flux has a lower activation energy along the interface. They span 0.76 eV, or 21% of the largest."}, "log10_rates": {"about": "The common logarithm of (kT/h) exp(−E/kT), per second, with that activation energy as E. The prefactor is assumed, and entropies and correlation are left out, so it may be off by a few powers of ten.", "at_100_C": {"easiest direction": {"r²SCAN": -27.9, "PBEsol": -31.3, "RPBE": -31.4, "spread": 3.5}, "perfect crystal": {"r²SCAN": -58.3, "PBEsol": -62.2, "RPBE": -53.3, "spread": 8.9}}, "at_400_C": {"easiest direction": {"r²SCAN": -9.5, "PBEsol": -11.3, "RPBE": -11.4, "spread": 1.9}, "perfect crystal": {"r²SCAN": -26.3, "PBEsol": -28.5, "RPBE": -23.5, "spread": 5.0}}}}, "structures": {"of": "W as an interstitial, or on a site beside an interstitial Ru atom, at the interface, relaxed in r²SCAN", "cell_A": [[9.4652, 2.342, 0.0], [-6.7608, 7.0261, 0.0], [0.3336, -0.0335, 25.4261]], "interface_at_z_A": 12.71, "symbols": "Si Si Si Si O O O O O O O O Ru Ru Ru Ru Ru Ru Ru Ru Ru Ru Ru Ru Ru O O O O O O O O Si Si Si Si O O O O O O O O Si Si Si Si O O O O O O O O Si Si Si Si O O O O O O O O Si Si Si Si O O O O O O O O Ru Ru Ru Ru Ru Ru Ru Ru Ru Ru Ru Ru Ru Ru Ru Ru Ru Ru Ru Ru Ru Ru Ru Ru Ru Ru Ru Ru Ru Ru Ru Ru Ru Ru Ru Ru Ru Ru Ru Ru Ru Ru Ru Ru Ru Ru Ru Ru Ru Ru Ru Ru Ru Ru Ru Ru Ru Ru Ru Ru Ru Ru Ru Ru Ru Ru Ru Ru Ru Ru Ru Ru Ru Ru Ru Ru Ru Ru W", "lowest_form_A": [[6.59, 3.06, 21.91], [3.56, 6.03, 21.89], [2.09, 1.33, 21.9], [-1.09, 5.08, 21.99], [6.25, 1.89, 23.03], [3.45, 4.64, 22.68], [-4.71, 7.05, 22.89], [-0.81, 3.86, 23.06], [-1.66, 6.23, 23.01], [1.81, 2.61, 22.83], [3.22, 7.2, 22.99], [6.55, 4.45, 22.73], [-5.98, 7.07, 24.67], [-0.62, 2.4, 24.72], [-1.95, 4.68, 24.68], [-3.4, 7.06, 24.59], [2.08, 2.41, 24.73], [0.69, 4.68, 24.7], [-0.6, 7.06, 24.65], [4.86, 2.37, 24.68], [3.46, 4.68, 24.66], [2.1, 7.04, 24.68], [7.45, 2.32, 24.74], [6.18, 4.69, 24.66], [4.69, 7.06, 24.67], [-1.62, 7.36, 13.92], [1.5, 4.42, 13.6], [9.57, 2.53, 13.87], [-3.34, 3.73, 13.53], [1.24, 7.04, 14.02], [3.62, 2.49, 13.68], [-4.72, 5.53, 14.81], [-1.0, 2.53, 13.95], [1.37, 5.53, 14.73], [4.56, 1.64, 14.68], [-3.52, 4.42, 14.96], [-0.3, 1.47, 14.87], [5.77, 2.62, 15.22], [2.9, 5.99, 15.3], [1.13, 1.86, 15.47], [-2.18, 5.12, 15.47], [0.4, 5.17, 15.94], [3.66, 1.29, 16.01], [5.35, 5.75, 16.09], [8.3, 2.98, 15.95], [6.8, 2.62, 16.46], [3.85, 5.78, 16.67], [2.16, 1.36, 16.61], [-1.07, 4.93, 16.61], [0.02, 8.18, 17.12], [3.37, 4.38, 17.26], [-4.98, 6.94, 17.19], [-1.23, 3.44, 17.2], [-1.32, 6.02, 17.77], [1.9, 2.38, 17.83], [3.51, 6.96, 17.69], [6.51, 3.72, 17.6], [-0.76, 7.43, 18.32], [2.44, 3.76, 18.43], [-5.53, 6.03, 18.4], [-2.14, 2.6, 18.28], [4.77, 1.28, 18.88], [1.27, 4.77, 18.88], [2.62, 9.0, 19.08], [6.19, 5.87, 18.94], [0.31, 7.14, 19.5], [3.34, 3.43, 19.7], [-4.35, 5.81, 19.48], [-1.11, 2.06, 19.38], [1.14, 5.88, 20.07], [4.32, 2.22, 20.12], [-3.55, 4.57, 20.15], [-0.41, 0.82, 20.14], [5.62, 2.98, 20.65], [2.61, 6.27, 20.58], [1.01, 1.3, 20.71], [-2.11, 4.96, 20.76], [0.36, 5.34, 21.36], [3.58, 1.33, 21.23], [5.04, 6.28, 21.32], [8.09, 2.7, 21.34], [8.51, 3.18, 1.29], [-2.34, 3.18, 1.29], [-3.68, 5.54, 1.26], [1.75, 0.84, 1.28], [0.38, 3.18, 1.32], [-0.98, 5.55, 1.28], [-2.32, 7.86, 1.27], [3.1, 3.19, 1.3], [1.74, 5.52, 1.27], [0.38, 7.87, 1.32], [5.79, 3.21, 1.31], [4.45, 5.53, 1.27], [3.07, 7.88, 1.3], [-6.4, 7.11, 3.43], [-0.99, 2.42, 3.43], [-2.35, 4.76, 3.4], [-3.69, 7.1, 3.41], [1.72, 2.42, 3.42], [0.37, 4.77, 3.41], [-0.99, 7.1, 3.42], [4.42, 2.42, 3.42], [3.07, 4.76, 3.42], [1.72, 7.09, 3.43], [7.13, 2.43, 3.43], [5.76, 4.77, 3.42], [4.42, 7.1, 3.42], [8.46, 3.21, 5.56], [-2.36, 3.21, 5.55], [-3.72, 5.55, 5.55], [1.7, 0.86, 5.56], [0.34, 3.21, 5.56], [-1.01, 5.55, 5.55], [-2.36, 7.89, 5.55], [3.04, 3.21, 5.55], [1.69, 5.55, 5.56], [0.34, 7.89, 5.55], [5.75, 3.21, 5.55], [4.4, 5.56, 5.56], [3.04, 7.89, 5.56], [0.32, 0.1, 7.69], [-1.03, 2.43, 7.69], [-2.38, 4.78, 7.68], [-3.74, 7.13, 7.67], [1.67, 2.43, 7.68], [0.31, 4.78, 7.69], [-1.03, 7.12, 7.68], [4.38, 2.44, 7.67], [3.02, 4.78, 7.67], [1.66, 7.12, 7.69], [7.08, 2.44, 7.66], [5.73, 4.78, 7.68], [4.38, 7.12, 7.68], [8.4, 3.22, 9.82], [-2.4, 3.22, 9.8], [-3.75, 5.57, 9.8], [1.66, 0.88, 9.82], [0.28, 3.21, 9.82], [-1.06, 5.59, 9.84], [-2.39, 7.91, 9.81], [3.0, 3.24, 9.78], [1.65, 5.57, 9.81], [0.29, 7.92, 9.82], [5.72, 3.23, 9.8], [4.35, 5.55, 9.8], [3.01, 7.89, 9.81], [-6.47, 7.18, 11.84], [-1.07, 2.43, 11.89], [-2.47, 4.75, 11.84], [-3.76, 7.14, 11.83], [1.66, 2.48, 11.81], [0.32, 4.77, 11.82], [-1.13, 7.19, 11.93], [4.3, 2.49, 11.8], [2.92, 4.79, 11.85], [7.0, 2.47, 11.83], [5.73, 4.82, 11.85], [4.33, 7.12, 11.87], [1.51, 7.1, 11.91], [-6.37, 5.39, 13.95]], "top_of_the_easiest_route_A": [[6.59, 3.06, 21.91], [3.56, 6.03, 21.89], [2.09, 1.33, 21.9], [-1.09, 5.08, 21.99], [6.25, 1.89, 23.03], [3.45, 4.64, 22.68], [-4.71, 7.05, 22.89], [-0.81, 3.86, 23.06], [-1.66, 6.23, 23.01], [1.81, 2.61, 22.83], [3.22, 7.2, 22.99], [6.55, 4.45, 22.73], [-5.98, 7.07, 24.67], [-0.62, 2.4, 24.72], [-1.95, 4.68, 24.68], [-3.4, 7.06, 24.59], [2.08, 2.41, 24.73], [0.69, 4.68, 24.7], [-0.6, 7.06, 24.65], [4.86, 2.37, 24.68], [3.46, 4.68, 24.66], [2.1, 7.04, 24.68], [7.45, 2.32, 24.74], [6.18, 4.69, 24.66], [4.69, 7.06, 24.67], [-2.0, 8.03, 13.6], [1.08, 4.38, 13.75], [9.28, 2.04, 13.71], [-2.45, 4.28, 14.04], [0.58, 6.96, 13.64], [3.84, 3.38, 13.79], [-4.44, 5.89, 13.69], [-0.88, 2.07, 14.66], [0.9, 5.71, 14.65], [4.61, 2.26, 14.64], [-3.7, 5.04, 14.82], [-0.03, 0.7, 14.93], [6.17, 2.91, 15.05], [2.22, 6.14, 15.51], [1.47, 1.15, 15.3], [-2.92, 5.76, 16.02], [-0.3, 5.49, 15.7], [3.89, 1.83, 16.02], [4.87, 6.14, 15.39], [8.62, 2.43, 16.2], [7.04, 2.52, 16.47], [3.55, 6.18, 16.39], [2.37, 1.61, 16.56], [-1.52, 5.22, 16.69], [-0.2, 8.12, 17.01], [3.58, 4.93, 17.39], [-4.55, 7.52, 17.7], [-1.62, 3.65, 17.06], [-1.38, 6.04, 18.06], [1.84, 3.0, 17.19], [3.72, 7.54, 17.23], [6.67, 3.7, 17.49], [-0.79, 7.5, 18.4], [2.48, 4.07, 18.22], [-5.35, 6.28, 18.36], [-2.15, 2.65, 18.22], [4.8, 1.42, 18.9], [1.27, 4.98, 18.79], [2.71, 9.09, 19.03], [6.14, 5.71, 19.04], [0.37, 7.32, 19.51], [3.2, 3.38, 19.48], [-4.33, 5.72, 19.47], [-0.97, 2.16, 19.2], [1.14, 6.0, 20.05], [4.25, 2.33, 20.1], [-3.56, 4.49, 20.17], [-0.39, 0.91, 20.06], [5.49, 3.11, 20.74], [2.62, 6.29, 20.58], [0.98, 1.35, 20.74], [-2.12, 4.89, 20.77], [0.33, 5.41, 21.31], [3.54, 1.38, 21.19], [5.05, 6.28, 21.38], [8.02, 2.78, 21.18], [8.52, 3.17, 1.29], [-2.32, 3.17, 1.3], [-3.66, 5.53, 1.26], [1.76, 0.82, 1.28], [0.4, 3.16, 1.32], [-0.96, 5.53, 1.28], [-2.3, 7.85, 1.27], [3.11, 3.17, 1.3], [1.75, 5.51, 1.27], [0.4, 7.85, 1.32], [5.8, 3.19, 1.31], [4.46, 5.52, 1.28], [3.08, 7.86, 1.31], [-6.37, 7.07, 3.43], [-0.97, 2.38, 3.44], [-2.32, 4.73, 3.41], [-3.66, 7.06, 3.42], [1.75, 2.38, 3.42], [0.4, 4.73, 3.42], [-0.96, 7.07, 3.42], [4.44, 2.38, 3.42], [3.1, 4.72, 3.42], [1.74, 7.06, 3.42], [7.16, 2.39, 3.44], [5.79, 4.73, 3.43], [4.45, 7.06, 3.42], [8.5, 3.15, 5.57], [-2.32, 3.15, 5.56], [-3.67, 5.49, 5.56], [1.75, 0.8, 5.57], [0.39, 3.15, 5.56], [-0.96, 5.49, 5.56], [-2.31, 7.83, 5.56], [3.1, 3.15, 5.56], [1.74, 5.49, 5.56], [0.39, 7.83, 5.55], [5.8, 3.15, 5.58], [4.44, 5.49, 5.56], [3.09, 7.83, 5.56], [0.4, 0.01, 7.69], [-0.96, 2.35, 7.69], [-2.31, 4.7, 7.69], [-3.66, 7.04, 7.7], [1.74, 2.35, 7.69], [0.37, 4.7, 7.68], [-0.97, 7.03, 7.71], [4.44, 2.34, 7.7], [3.09, 4.69, 7.7], [1.74, 7.04, 7.7], [7.15, 2.34, 7.68], [5.79, 4.69, 7.69], [4.45, 7.04, 7.69], [8.5, 3.13, 9.8], [-2.31, 3.11, 9.8], [-3.67, 5.46, 9.84], [1.76, 0.79, 9.84], [0.39, 3.11, 9.79], [-0.96, 5.48, 9.86], [-2.32, 7.78, 9.88], [3.1, 3.13, 9.81], [1.75, 5.46, 9.82], [0.38, 7.77, 9.83], [5.79, 3.08, 9.81], [4.42, 5.47, 9.8], [3.1, 7.8, 9.81], [-6.41, 7.01, 11.81], [-0.98, 2.28, 11.91], [-2.31, 4.64, 11.88], [-3.7, 6.93, 11.92], [1.69, 2.34, 11.84], [0.43, 4.63, 11.84], [-0.87, 7.01, 12.02], [4.39, 2.37, 11.92], [1.73, 6.99, 11.85], [7.17, 2.36, 11.84], [5.75, 4.6, 11.86], [4.46, 7.05, 11.88], [3.1, 4.64, 11.88], [6.91, 4.75, 13.88]]}, "notes_on_the_results": {"doubts": ["For W as an interstitial, or on a site beside an interstitial Ru atom, at the interface: in this narrow cell it can travel through its periodic image, by a closed row of displaced atoms or by leaving a part of itself behind, which is no lone defect's route. Such forms, and the hops whose proposed paths do so, were set aside. ", "For W as an interstitial, or on a site beside an interstitial Ru atom, at the interface: the host can rebuild around it into a structure that is 0.10 eV lower in r²SCAN, at the relaxations' settings. That was set aside, so its forms here are only metastable, and a route through rebuilt ones might have a lower top."]}, "run_times": ["search for forms and paths on the learned potential PET-MAD, 45 runs (95 to 160 atoms): 2 to 3,057 s each on 8 vCPUs (AMD EPYC, AMD EPYC 9755, Intel Xeon).", "search for forms and paths on the learned potential PET-MAD, 5 runs (158 to 160 atoms): 3 to 10,617 s each on 16 vCPUs (AMD EPYC, AMD EPYC 9755, Intel Xeon).", "force constants on the learned potential PET-MAD, from which DFT's optimiser starts, 36 runs (158 to 160 atoms): 45 to 352 s each on 8 vCPUs (AMD EPYC, AMD EPYC 9755, Intel Xeon).", "r²SCAN relaxations of forms, paths and saddles in the DFT code, 47 runs (158 to 160 atoms): 13 to 532 s each on one H100.", "r²SCAN single point, with a search for lower electronic states, in the DFT code, 18 runs (96 to 160 atoms): 35 to 93 s each on one H100.", "PBEsol stresses of the perfect crystal, for its lattice, in the DFT code (2 atoms): 13 s on 16 vCPUs (AMD EPYC).", "PBEsol single point, with a search for lower electronic states, in the DFT code, 7 runs (158 to 160 atoms): 25 to 32 s each on one H100.", "RPBE stresses of the perfect crystal, for its lattice, in the DFT code (2 atoms): 13 s on 16 vCPUs (AMD EPYC).", "RPBE single point, with a search for lower electronic states, in the DFT code, 7 runs (158 to 160 atoms): 29 to 43 s each on one H100.", "PBEsol single point, with a search for lower electronic states, in the DFT code (159 atoms): 32 s on one H200.", "RPBE single point, with a search for lower electronic states, in the DFT code (159 atoms): 28 s on one H200.", "r²SCAN relaxations of forms, paths and saddles in the DFT code, 19 runs (95 to 96 atoms): 312 to 1,393 s each on 8 vCPUs (AMD EPYC, AMD EPYC 9755, Intel Xeon, Intel Xeon 6975P-C).", "PBEsol single point, with a search for lower electronic states, in the DFT code, 5 runs (95 to 96 atoms): 311 to 774 s each on 8 vCPUs (AMD EPYC, AMD EPYC 9755).", "RPBE single point, with a search for lower electronic states, in the DFT code, 5 runs (95 to 96 atoms): 413 to 890 s each on 8 vCPUs (AMD EPYC, AMD EPYC 9755).", "r²SCAN single point, with a search for lower electronic states, in the DFT code, 8 runs (95 atoms): 1,038 to 2,084 s each on 8 vCPUs (AMD EPYC 9755, Intel Xeon).", "r²SCAN single point, with a search for lower electronic states, in the DFT code (96 atoms): 357 s on 16 vCPUs (AMD EPYC)."]}